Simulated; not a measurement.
{"formula": "ZnInGaO4", "space_group": "R3m", "property": "point defect", "of": {"defect": "Y on Zn's site"}, "method": {"name": "DD-RSH-CAM supercell at one k-point, with the atoms relaxed from where r²SCAN left them after a search in PBEsol, and corrected for its size, with r²SCAN's changes of energy in a larger supercell of 175 atoms", "program": "VASP 6.6.1, with our DFT code for the band gap and the permittivities, and pydefect 0.10.1 for the correction", "known_error": "Seventeen donors' levels were 0.19 eV from measured ones on average, but the six deeper than 0.1 eV were 0.4 off and the worst 1.7; those tests had no larger supercell and no relaxation in the hybrid. This method failed a later check on impurities of many sorts, though it would have passed without the cases in Ge. It missed 6 of 24 measured levels, and we allowed at most a fifth. With each missed one put at a band edge, it was off by 19% of the gap on average, and a guess of mid-gap by 28%. That leaves out 82 more, which it hadn't settled or hadn't been run for. Of the 17 in hosts other than Ge it missed 3, and was off by 14%, against that guess's 25%."}, "notes": ["Charges from +1 to −1 were calculated, in a supercell of 63 atoms whose images lie 9.9 Å apart. There, at one mean-value k-point, away from Γ, VASP relaxed eleven defect structures with PBEsol, and then, with r²SCAN, the best at each charge that the defect held. A relaxation stops, often at its first step in the second functional, once it is predicted to gain under 4 meV more in the first or 8 meV in the second, and that gain is counted. One that runs out of steps may have up to 50 meV left. The size correction (after Kumagai and Oba) uses a static permittivity of 9.4 to 13.0 by axis.", "Only the nearest neighbours are listed, so longer bonds may be left out.", "The remaining notes are on the crystal's structure and ground state.", "The gap of an oxide of Zn, Cd, In or tetravalent Sn in r²SCAN is often half the real one."], "caution": "Some of these results are doubtful; see the notes after them.", "structure": {"cell": {"a": 3.311, "c": 25.764}, "sites": [["Zn", "3a", 0, 0, 0], ["In", "3a", 0, 0, 0.2157], ["Ga", "3a", 0, 0, 0.4316], ["O", "3a", 0, 0, 0.0977], ["O", "3a", 0, 0, 0.3553], ["O", "3a", 0, 0, 0.5074], ["O", "3a", 0, 0, 0.9235]], "relaxed_in": "r²SCAN", "starting_structure": "a calculated one from the Materials Project"}, "values": {"host_band_gap_eV": 4.47, "stable_charges": [1, 0], "further_charges_may_be_stable": true, "transition_levels": [{"charges": "+1/0", "above_valence_band_eV": 4.44, "below_conduction_band_eV": 0.03, "kind": "shallow donor"}]}, "ground_state": {"method": "r²SCAN", "program": "our DFT code", "energy_above_hull_meV_per_atom": 22, "magnetic_order": "none"}, "notes_on_the_results": {"notes": ["VASP then relaxed the perfect cell and two of the defect's structures in DD-RSH-CAM, on the same lattice. The perfect cell's atoms moved by up to 0.02 Å, which gained 0.05 eV, and the defect's structures were given the same moves beforehand. The valence-band top is the perfect cell's highest level, moved by r²SCAN's step from its k-point to the true top. The gap of 4.47 eV is DD-RSH-CAM's by our DFT code on r²SCAN's structure, plus the 0.05 eV by which relaxing widened it at the cell's k-point. DD-RSH-CAM's share of exact exchange falls from 100% at short range to 24% at long range, which is the inverse of the crystal's electronic permittivity, and is half way between at 0.3 Å.", "With r²SCAN, VASP also relaxed the states that are stable or nearly so in a larger supercell, of 175 atoms whose images lie 12.8 Å apart, and corrected them likewise. That changed their energies by −0.07 eV at +1. DD-RSH-CAM wasn't run in that cell, and its energies at those charges are given the same changes.", "As the Fermi level rises through the gap, the defect's charge goes from +1 to 0. (+1/0) is shallow: no deeper state of its electron was found, and a hydrogen-like model with a calculated band mass of 0.23 free-electron masses binds it by roughly 0.029 eV. No negative state was found to be stable in the gap.", "Counting from the valence-band top, the study from r²SCAN's energies, in HSE06's gap of 3.0 eV, has (+1/0) shallow, about 0.029 eV from the conduction-band bottom by a hydrogen-like model.", "At a charge of +1, it has 5 O at 2.11 to 2.39 Å, where Zn had 5 O at 1.99 to 2.52 Å.", "In DD-RSH-CAM some of the charge is in a band at a charge of 0, so that state is left out.", "The defect's own relaxation in DD-RSH-CAM gained 0.03 eV at +1.", "At a charge of −1 the extra electrons spread widely from each of the search's usual starting structures that settled in PBEsol, whose conduction band lies too low. So four distorted starting structures were relaxed again at a k-point where that band lies 1.12 eV higher. None gave a settled structure with those electrons localised in the gap. A DX centre isn't ruled out.", "These further numbers aren't settled. A state at a charge of 0 isn't counted, since some of the charge is in a band. If it is counted, then by DD-RSH-CAM's own states, at +1 and 0, (+1/0) lies 0.39 eV inside the conduction band. The energy of so spread an electron depends on the cell. At its one k-point, the perfect crystal's lowest empty level lies 0.99 eV above the conduction-band bottom, and the electron gains up to 0.48 eV by exchange with itself.", "A shallow level's depth isn't the hybrid's own, since the model takes its mass and permittivity from the study in r²SCAN. In our tests on nine oxides of Zn, Cd or main-group metals, DD-RSH-CAM's gap was always wider than the measured one, by 0.7 eV on average. So this gap may be too wide, and levels may lie nearer one edge or both than is given.", "The functionals r²SCAN, HSE06 and DD-RSH-CAM agree that this defect can turn positive (a donor level), and that it is stable at a charge of +1 and 0. A level counts here however deep it is, and needn't dope the crystal. Further charges may be stable in each. The one level that can be compared is (+1/0): r²SCAN, HSE06 and DD-RSH-CAM make it shallow by the same hydrogen-like model, and differ by under 1% of the gap. These results aren't independent: each hybrid starts from r²SCAN's structures and spins and tries no other charge, and r²SCAN takes HSE06's band edges.", "Across a series of dopants on Zn's site in this crystal, r²SCAN, HSE06 and DD-RSH-CAM mostly agree on the trend of the levels that all three give as values. Among 15 dopants, 74 pairs of those levels have the same charges and lie at least 5% of the gap apart in some functional, and all three put 62 of these pairs in the same order. That leaves out any level that one of them doesn't settle, on which they may agree less. On whether a dopant can turn positive, negative, both or neither anywhere in the gap, they agree for 13 of the 15 whose stable charges all three give."]}, "run_times": {"this_property": ["Our DFT code, r²SCAN DFPT permittivity and Born charges with their ground state (7 atoms, 256 k-points, further k-points of its own for the field's response): 12 s on 16 vCPUs (AMD EPYC).", "Our DFT code, RPA@r²SCAN dielectric matrix at one q-point with its ground state (7 atoms, 16 k-points, 732 empty bands, 150 eV screening cutoff): 9 s on 4 vCPUs (AMD EPYC).", "Our DFT code, DD-RSH-CAM single point (7 atoms, 121 k-points): 15 s on 16 vCPUs (AMD EPYC).", "Our DFT code, DD-RSH-CAM's screened stand-in single point with band energies (7 atoms, 121 k-points, bands at 3 k-points): 36 s on 16 vCPUs (AMD EPYC).", "Our DFT code, r²SCAN single point (7 atoms, 121 k-points): 4 s on 4 vCPUs (AMD EPYC).", "Our DFT code, HSE06 single point with band energies (7 atoms, 121 k-points, bands at 3 k-points): 31 s on 16 vCPUs (AMD EPYC).", "Our DFT code, r²SCAN single point with band energies (7 atoms, 432 k-points, bands at 4 k-points): 5 s on 4 vCPUs (AMD EPYC).", "Our DFT code, r²SCAN DFPT Γ-point phonons, permittivity and Born charges with their ground state (7 atoms, 256 k-points, further k-points of its own for the field's response): 15 s on 16 vCPUs (AMD EPYC).", "pydefect, finite-size charge corrections, 12 runs: 2 to 4 s each on 4 vCPUs (AMD EPYC), summing to 27 s.", "Its runs, timed or not, include those on the perfect crystal, and the semilocal search for the defect's structures."]}}